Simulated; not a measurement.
{"formula": "Ca5MgIn4", "space_group": "P4/mmm", "property": "surface energy and work function", "of": {"face": "(1 0 0)", "terminations": ["In (out of MgIn4), with 5 Ca at 1.93 Å beneath it as cut", "MgIn3 (out of MgIn4), with 5 Ca at 1.93 Å beneath it as cut"]}, "method": {"name": "r²SCAN on a slab", "program": "dft", "known_error": "In our r²SCAN tests, work functions were 0.2 eV too low on average and up to 0.7 (37 faces of 16 crystals), and five elements' mean surface energies within 21% of measurement; compounds' are untested."}, "notes": ["The surface stress is rough: in our test on one face of a metal, it went from 0.8 to 1.9 N/m with the mesh and the thickness.", "The cut shares one plane's atoms unevenly between the two sides, and a face that ends in a whole plane can have very different values.", "The cut breaks 21.4 Ca–In (3.29 to 3.36 Å), 6.7 Ca–Ca (3.85 Å) and 5.4 Ca–Mg (3.42 Å) bonds per nm², for the two new faces together.", "The slab's two sides differ, so its energy and stress are their means, and any pair of numbers is in the order of the terminations.", "The slab is bare and stoichiometric. A learned potential (PET-OMat) chose its cut and starting positions, from which r²SCAN relaxed it, with its middle held. A reconstruction may have been missed, and no other thickness was tried."], "structure": {"cell": {"a": 3.855, "c": 19.383}, "sites": [["Ca", "1a", 0, 0, 0], ["Ca", "2g", 0, 0, 0.1967], ["Ca", "2g", 0, 0, 0.3935], ["Mg", "1d", 0.5, 0.5, 0.5], ["In", "2h", 0.5, 0.5, 0.0971], ["In", "2h", 0.5, 0.5, 0.298]], "relaxed_in": "r²SCAN", "starting_structure": "a calculated one from the Alexandria database", "slab": {"atoms": 30, "thickness_A": 11.6, "surface_cell": {"a": 3.85, "b": 19.38, "gamma": 90.0}}}, "values": {"mean_surface_energy_J_per_m2": 0.9, "work_function_eV": [3.29, 3.82], "mean_tensile_surface_stress_averaged_over_directions_N_per_m": 0.3, "outer_atoms_move_out_from_slab_middle_A": [{"In": -0.18}, {"Mg": 0.06, "In": -0.16}]}, "ground_state": {"method": "r²SCAN", "program": "dft", "energy_above_hull_meV_per_atom": 17, "magnetic_order": "none"}, "notes_on_the_results": {"notes": ["Another cut of this face gives 0.87 J/m², as the mean of its two sides."]}, "run_times": {"this_property": ["The learned potential PET-OMat, first guess at the structure, which DFT may not use (10 atoms): 10 s on 4 vCPUs (AMD EPYC).", "The learned potential PET-OMat, screening and relaxations of candidate slabs, 3 runs (at most 112 atoms): from 25 s (1 face) to 4.6 min (15 faces) on 16 vCPUs (AMD EPYC), summing to 6.1 min.", "r²SCAN relaxation in a fixed cell, 4 runs (cell with vacuum): from 22 s (10 atoms, 100 k-points, 3 steps) to 51 s (30 atoms, 20 k-points, 4 steps) on 16 vCPUs, summing to 2.2 min.", "r²SCAN single point, 6 runs: from 11 s (10 atoms, 765 k-points) to 70 s (30 atoms, 45 k-points, cell with vacuum) on 16 vCPUs, summing to 3.0 min.", "r²SCAN single point (10 atoms, 225 k-points, cell with vacuum): 56 s on 4 vCPUs (Intel Xeon).", "Together these used 3.1 vCPU-hours.", "These runs were for 4 cuts of its faces together."]}}